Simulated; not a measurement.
{"series": "A film of a polar (Pca2₁) fluorite-type crystal (001), 8 cation planes thick, at the polar bulk's lattice, between Mo(110) electrodes, with 1 O added for each outermost cation at the top face", "what_changes": "the film", "about": "These values are gathered from the members' own records, and the series may have further members that aren't given here. A pair of members is compared in the methods that have both. The methods disagree on it if two put it in opposite orders, each by more than any stated margin, and it's otherwise too close to tell if one is within that margin. Signs are counted likewise. A percentage is null where the mean size is within the margin. Agreement between methods doesn't show that they're right.", "quantities": [{"quantity": "the electron barrier at the top electrode, with the polarisation pointing towards it, with HSE06's band edges, in eV", "methods_and_checks": ["Each is a shorted, periodic stack at 0 K, relaxed in r²SCAN+rVV10 in VASP from one domain, with interfaces that the learned potential PET-MAD proposed. The other methods are single points on that structure. The electrodes are strained onto the film, by amounts and in cells that can differ between members. An alloy is one ordered arrangement. A stack with an electrode of pure Fe, Co or Ni has collinear spin, and any other has no spin, even if it's magnetic. A barrier is the distance from the Fermi level to the film's band edge, extrapolated to its outermost cations along the straight line of the electrostatic potential at its middle's atoms, whose slope is the field. In a polar (001) fluorite that line is fitted with a tail from each face, which falls to 31% a plane, so its field is the one that the middle would have without the faces' distortions. The values with HSE06's edges are r²SCAN+rVV10's, moved by HSE06's shift of the edge in the film's bulk, so for one bulk their changes are r²SCAN+rVV10's own. These ideal interfaces miss our marks against measured ones, which are rough, oxidised and full of defects. Our 52 barriers with HSE06's edges are a mean of 0.6 eV (28%) off, counting three that we couldn't calculate as wholly wrong, and their changes between electrodes 0.47 eV (94%), with 71% of signs right. In GaN the Fermi level always came out too near the valence band, by up to 1.2 eV. In our own tests, HSE06 in the whole stack differed from its edges alone by a mean of 0.15 eV, and by up to 0.7 (25%). An electrode twice as thick moved two stacks' barriers by up to 0.07 eV (3%), and Quantum ESPRESSO matched VASP's PBEsol barriers to a mean of 0.01 eV (under 1%). Faces of nearly the same energy can have very different barriers, and the search can miss a lower one. Between HfO₂, Hf₀.₅Zr₀.₅O₂ and ZrO₂ on one electrode, beyond the usual shift between those films, 30% of the barriers differed by over 0.25 eV (14% of their mean), and the worst by 2.5 eV, which can reverse the change on switching. So such a difference may come from the face that was found, and not from the film or electrode."], "members": [{"member": "HfO₂", "note": "Its cell has 79 Å², with an electrode strained by up to 2%. It has doubts on the k-mesh.", "HSE06's edges on r²SCAN+rVV10's line-up": 2.33}, {"member": "Hf₀.₅Zr₀.₅O₂", "note": "Its cell has 79 Å², with an electrode strained by up to 3%. The film is reconstructed at the face that the polarisation points towards, which can move a barrier by several tenths of an eV.", "HSE06's edges on r²SCAN+rVV10's line-up": 1.98}, {"member": "ZrO₂", "note": "Its cell has 80 Å², with an electrode strained by up to 3%. The film is reconstructed at the face that the polarisation points towards, which can move a barrier by several tenths of an eV. It has doubts on the k-mesh.", "HSE06's edges on r²SCAN+rVV10's line-up": 1.82}]}, {"quantity": "the electron barrier at the top electrode, with the polarisation pointing towards it, in eV", "methods_and_checks": ["Each is a shorted, periodic stack at 0 K, relaxed in r²SCAN+rVV10 in VASP from one domain, with interfaces that the learned potential PET-MAD proposed. The other methods are single points on that structure. The electrodes are strained onto the film, by amounts and in cells that can differ between members. An alloy is one ordered arrangement. A stack with an electrode of pure Fe, Co or Ni has collinear spin, and any other has no spin, even if it's magnetic. A barrier is the distance from the Fermi level to the film's band edge, extrapolated to its outermost cations along the straight line of the electrostatic potential at its middle's atoms, whose slope is the field. In a polar (001) fluorite that line is fitted with a tail from each face, which falls to 31% a plane, so its field is the one that the middle would have without the faces' distortions. These ideal interfaces miss our marks against measured ones, which are rough, oxidised and full of defects. Our 52 barriers with HSE06's edges are a mean of 0.6 eV (28%) off, counting three that we couldn't calculate as wholly wrong, and their changes between electrodes 0.47 eV (94%), with 71% of signs right. In GaN the Fermi level always came out too near the valence band, by up to 1.2 eV. In our own tests, HSE06 in the whole stack differed from its edges alone by a mean of 0.15 eV, and by up to 0.7 (25%). An electrode twice as thick moved two stacks' barriers by up to 0.07 eV (3%), and Quantum ESPRESSO matched VASP's PBEsol barriers to a mean of 0.01 eV (under 1%). Faces of nearly the same energy can have very different barriers, and the search can miss a lower one. Between HfO₂, Hf₀.₅Zr₀.₅O₂ and ZrO₂ on one electrode, beyond the usual shift between those films, 30% of the barriers differed by over 0.25 eV (14% of their mean), and the worst by 2.5 eV, which can reverse the change on switching. So such a difference may come from the face that was found, and not from the film or electrode."], "members": [{"member": "HfO₂", "note": "Its cell has 79 Å², with an electrode strained by up to 2%. It has doubts on the k-mesh.", "r²SCAN+rVV10": 1.91, "PBEsol": 1.64, "LDA": 1.57, "RPBE": 1.76, "TASK": 2.39}, {"member": "Hf₀.₅Zr₀.₅O₂", "note": "Its cell has 79 Å², with an electrode strained by up to 3%. The film is reconstructed at the face that the polarisation points towards, which can move a barrier by several tenths of an eV.", "r²SCAN+rVV10": 1.55, "PBEsol": 1.33, "LDA": 1.28, "RPBE": 1.39, "TASK": 1.89}, {"member": "ZrO₂", "note": "Its cell has 80 Å², with an electrode strained by up to 3%. The film is reconstructed at the face that the polarisation points towards, which can move a barrier by several tenths of an eV. It has doubts on the k-mesh.", "r²SCAN+rVV10": 1.41, "PBEsol": 1.2, "LDA": 1.16, "RPBE": 1.25, "TASK": 1.7}], "agreement": {"margin": 0.05, "all methods": {"on_each_member's_sign": {"agree": 3, "disagree": 0}, "on_each_pair's_order": {"agree": 3, "disagree": 0}}, "PBEsol against r²SCAN+rVV10": {"on_each_member's_sign": {"agree": 3, "disagree": 0}, "on_each_pair's_order": {"agree": 3, "disagree": 0}, "mean_difference": -0.233, "mean_absolute_difference_as_percent_of_the_mean_size": 14.4, "mean_absolute_difference_in_changes_between_members_as_percent_of_their_mean_size": 12.0}, "LDA against r²SCAN+rVV10": {"on_each_member's_sign": {"agree": 3, "disagree": 0}, "on_each_pair's_order": {"agree": 3, "disagree": 0}, "mean_difference": -0.287, "mean_absolute_difference_as_percent_of_the_mean_size": 17.7, "mean_absolute_difference_in_changes_between_members_as_percent_of_their_mean_size": 18.0}, "RPBE against r²SCAN+rVV10": {"on_each_member's_sign": {"agree": 3, "disagree": 0}, "on_each_pair's_order": {"agree": 3, "disagree": 0}, "mean_difference": -0.157, "mean_absolute_difference_as_percent_of_the_mean_size": 9.7, "mean_absolute_difference_in_changes_between_members_as_percent_of_their_mean_size": 2.0}, "TASK against r²SCAN+rVV10": {"on_each_member's_sign": {"agree": 3, "disagree": 0}, "on_each_pair's_order": {"agree": 3, "disagree": 0}, "mean_difference": 0.37, "mean_absolute_difference_as_percent_of_the_mean_size": 22.8, "mean_absolute_difference_in_changes_between_members_as_percent_of_their_mean_size": 38.0}}}, {"quantity": "the electron barrier at the top electrode, with the polarisation pointing away from it, with HSE06's band edges, in eV", "methods_and_checks": ["Each is a shorted, periodic stack at 0 K, relaxed in r²SCAN+rVV10 in VASP from one domain, with interfaces that the learned potential PET-MAD proposed. The other methods are single points on that structure. The electrodes are strained onto the film, by amounts and in cells that can differ between members. An alloy is one ordered arrangement. A stack with an electrode of pure Fe, Co or Ni has collinear spin, and any other has no spin, even if it's magnetic. A barrier is the distance from the Fermi level to the film's band edge, extrapolated to its outermost cations along the straight line of the electrostatic potential at its middle's atoms, whose slope is the field. In a polar (001) fluorite that line is fitted with a tail from each face, which falls to 31% a plane, so its field is the one that the middle would have without the faces' distortions. The values with HSE06's edges are r²SCAN+rVV10's, moved by HSE06's shift of the edge in the film's bulk, so for one bulk their changes are r²SCAN+rVV10's own. These ideal interfaces miss our marks against measured ones, which are rough, oxidised and full of defects. Our 52 barriers with HSE06's edges are a mean of 0.6 eV (28%) off, counting three that we couldn't calculate as wholly wrong, and their changes between electrodes 0.47 eV (94%), with 71% of signs right. In GaN the Fermi level always came out too near the valence band, by up to 1.2 eV. In our own tests, HSE06 in the whole stack differed from its edges alone by a mean of 0.15 eV, and by up to 0.7 (25%). An electrode twice as thick moved two stacks' barriers by up to 0.07 eV (3%), and Quantum ESPRESSO matched VASP's PBEsol barriers to a mean of 0.01 eV (under 1%). Faces of nearly the same energy can have very different barriers, and the search can miss a lower one. Between HfO₂, Hf₀.₅Zr₀.₅O₂ and ZrO₂ on one electrode, beyond the usual shift between those films, 30% of the barriers differed by over 0.25 eV (14% of their mean), and the worst by 2.5 eV, which can reverse the change on switching. So such a difference may come from the face that was found, and not from the film or electrode."], "members": [{"member": "HfO₂", "note": "Its cell has 79 Å², with an electrode strained by up to 2%. It has doubts on the k-mesh.", "HSE06's edges on r²SCAN+rVV10's line-up": 2.75}, {"member": "Hf₀.₅Zr₀.₅O₂", "note": "Its cell has 79 Å², with an electrode strained by up to 3%. The film is reconstructed at the face that the polarisation points towards, which can move a barrier by several tenths of an eV.", "HSE06's edges on r²SCAN+rVV10's line-up": 2.32}, {"member": "ZrO₂", "note": "Its cell has 80 Å², with an electrode strained by up to 3%. The film is reconstructed at the face that the polarisation points towards, which can move a barrier by several tenths of an eV. It has doubts on the k-mesh.", "HSE06's edges on r²SCAN+rVV10's line-up": 2.1}]}, {"quantity": "the electron barrier at the top electrode, with the polarisation pointing away from it, in eV", "methods_and_checks": ["Each is a shorted, periodic stack at 0 K, relaxed in r²SCAN+rVV10 in VASP from one domain, with interfaces that the learned potential PET-MAD proposed. The other methods are single points on that structure. The electrodes are strained onto the film, by amounts and in cells that can differ between members. An alloy is one ordered arrangement. A stack with an electrode of pure Fe, Co or Ni has collinear spin, and any other has no spin, even if it's magnetic. A barrier is the distance from the Fermi level to the film's band edge, extrapolated to its outermost cations along the straight line of the electrostatic potential at its middle's atoms, whose slope is the field. In a polar (001) fluorite that line is fitted with a tail from each face, which falls to 31% a plane, so its field is the one that the middle would have without the faces' distortions. These ideal interfaces miss our marks against measured ones, which are rough, oxidised and full of defects. Our 52 barriers with HSE06's edges are a mean of 0.6 eV (28%) off, counting three that we couldn't calculate as wholly wrong, and their changes between electrodes 0.47 eV (94%), with 71% of signs right. In GaN the Fermi level always came out too near the valence band, by up to 1.2 eV. In our own tests, HSE06 in the whole stack differed from its edges alone by a mean of 0.15 eV, and by up to 0.7 (25%). An electrode twice as thick moved two stacks' barriers by up to 0.07 eV (3%), and Quantum ESPRESSO matched VASP's PBEsol barriers to a mean of 0.01 eV (under 1%). Faces of nearly the same energy can have very different barriers, and the search can miss a lower one. Between HfO₂, Hf₀.₅Zr₀.₅O₂ and ZrO₂ on one electrode, beyond the usual shift between those films, 30% of the barriers differed by over 0.25 eV (14% of their mean), and the worst by 2.5 eV, which can reverse the change on switching. So such a difference may come from the face that was found, and not from the film or electrode."], "members": [{"member": "HfO₂", "note": "Its cell has 79 Å², with an electrode strained by up to 2%. It has doubts on the k-mesh.", "r²SCAN+rVV10": 2.33, "PBEsol": 1.97, "LDA": 1.9, "RPBE": 2.12, "TASK": 2.91}, {"member": "Hf₀.₅Zr₀.₅O₂", "note": "Its cell has 79 Å², with an electrode strained by up to 3%. The film is reconstructed at the face that the polarisation points towards, which can move a barrier by several tenths of an eV.", "r²SCAN+rVV10": 1.9, "PBEsol": 1.57, "LDA": 1.53, "RPBE": 1.66, "TASK": 2.31}, {"member": "ZrO₂", "note": "Its cell has 80 Å², with an electrode strained by up to 3%. The film is reconstructed at the face that the polarisation points towards, which can move a barrier by several tenths of an eV. It has doubts on the k-mesh.", "r²SCAN+rVV10": 1.69, "PBEsol": 1.38, "LDA": 1.35, "RPBE": 1.45, "TASK": 2.07}], "agreement": {"margin": 0.05, "all methods": {"on_each_member's_sign": {"agree": 3, "disagree": 0}, "on_each_pair's_order": {"agree": 3, "disagree": 0}}, "PBEsol against r²SCAN+rVV10": {"on_each_member's_sign": {"agree": 3, "disagree": 0}, "on_each_pair's_order": {"agree": 3, "disagree": 0}, "mean_difference": -0.333, "mean_absolute_difference_as_percent_of_the_mean_size": 16.9, "mean_absolute_difference_in_changes_between_members_as_percent_of_their_mean_size": 7.8}, "LDA against r²SCAN+rVV10": {"on_each_member's_sign": {"agree": 3, "disagree": 0}, "on_each_pair's_order": {"agree": 3, "disagree": 0}, "mean_difference": -0.38, "mean_absolute_difference_as_percent_of_the_mean_size": 19.3, "mean_absolute_difference_in_changes_between_members_as_percent_of_their_mean_size": 14.1}, "RPBE against r²SCAN+rVV10": {"on_each_member's_sign": {"agree": 3, "disagree": 0}, "on_each_pair's_order": {"agree": 3, "disagree": 0}, "mean_difference": -0.23, "mean_absolute_difference_as_percent_of_the_mean_size": 11.7, "mean_absolute_difference_in_changes_between_members_as_percent_of_their_mean_size": 4.7}, "TASK against r²SCAN+rVV10": {"on_each_member's_sign": {"agree": 3, "disagree": 0}, "on_each_pair's_order": {"agree": 3, "disagree": 0}, "mean_difference": 0.457, "mean_absolute_difference_as_percent_of_the_mean_size": 23.1, "mean_absolute_difference_in_changes_between_members_as_percent_of_their_mean_size": 31.3}}}, {"quantity": "the upward polarisation in the film's middle, as a share of the bulk's at the same strain, after relaxing from the upward state", "methods_and_checks": ["Each is a shorted, periodic stack at 0 K, relaxed in r²SCAN+rVV10 in VASP from one domain, with interfaces that the learned potential PET-MAD proposed. The other methods are single points on that structure. The electrodes are strained onto the film, by amounts and in cells that can differ between members. An alloy is one ordered arrangement. A stack with an electrode of pure Fe, Co or Ni has collinear spin, and any other has no spin, even if it's magnetic. The barriers' changes on switching also miss our mark. Eight are a mean of 0.7 eV (130%) from measured ones, which is worse than guessing no change. SrRuO₃'s screening length on BaTiO₃ is 2.1 and 3.4 times two measured ones. An electrode twice as thick moved two stacks' changes by 0.05 eV (14 and 10%). Faces of nearly the same energy can have very different barriers, and the search can miss a lower one. Between HfO₂, Hf₀.₅Zr₀.₅O₂ and ZrO₂ on one electrode, beyond the usual shift between those films, 30% of the barriers differed by over 0.25 eV (14% of their mean), and the worst by 2.5 eV, which can reverse the change on switching. So such a difference may come from the face that was found, and not from the film or electrode."], "members": [{"member": "HfO₂", "note": "Its cell has 79 Å², with an electrode strained by up to 2%. It has doubts on the k-mesh.", "r²SCAN+rVV10": 1.0}, {"member": "Hf₀.₅Zr₀.₅O₂", "note": "Its cell has 79 Å², with an electrode strained by up to 3%. The film is reconstructed at the face that the polarisation points towards, which can move a barrier by several tenths of an eV.", "r²SCAN+rVV10": 0.99}, {"member": "ZrO₂", "note": "Its cell has 80 Å², with an electrode strained by up to 3%. The film is reconstructed at the face that the polarisation points towards, which can move a barrier by several tenths of an eV. It has doubts on the k-mesh.", "r²SCAN+rVV10": 0.99}]}, {"quantity": "the downward polarisation in the film's middle, as a share of the bulk's at the same strain, after relaxing from the downward state", "methods_and_checks": ["Each is a shorted, periodic stack at 0 K, relaxed in r²SCAN+rVV10 in VASP from one domain, with interfaces that the learned potential PET-MAD proposed. The other methods are single points on that structure. The electrodes are strained onto the film, by amounts and in cells that can differ between members. An alloy is one ordered arrangement. A stack with an electrode of pure Fe, Co or Ni has collinear spin, and any other has no spin, even if it's magnetic. The barriers' changes on switching also miss our mark. Eight are a mean of 0.7 eV (130%) from measured ones, which is worse than guessing no change. SrRuO₃'s screening length on BaTiO₃ is 2.1 and 3.4 times two measured ones. An electrode twice as thick moved two stacks' changes by 0.05 eV (14 and 10%). Faces of nearly the same energy can have very different barriers, and the search can miss a lower one. Between HfO₂, Hf₀.₅Zr₀.₅O₂ and ZrO₂ on one electrode, beyond the usual shift between those films, 30% of the barriers differed by over 0.25 eV (14% of their mean), and the worst by 2.5 eV, which can reverse the change on switching. So such a difference may come from the face that was found, and not from the film or electrode."], "members": [{"member": "HfO₂", "note": "Its cell has 79 Å², with an electrode strained by up to 2%. It has doubts on the k-mesh.", "r²SCAN+rVV10": 1.0}, {"member": "Hf₀.₅Zr₀.₅O₂", "note": "Its cell has 79 Å², with an electrode strained by up to 3%. The film is reconstructed at the face that the polarisation points towards, which can move a barrier by several tenths of an eV.", "r²SCAN+rVV10": 0.92}, {"member": "ZrO₂", "note": "Its cell has 80 Å², with an electrode strained by up to 3%. The film is reconstructed at the face that the polarisation points towards, which can move a barrier by several tenths of an eV. It has doubts on the k-mesh.", "r²SCAN+rVV10": 0.93}]}, {"quantity": "the top electrode's electron barrier with the polarisation pointing away from it, less that with it pointing towards it, in eV", "methods_and_checks": ["Each is a shorted, periodic stack at 0 K, relaxed in r²SCAN+rVV10 in VASP from one domain, with interfaces that the learned potential PET-MAD proposed. The other methods are single points on that structure. The electrodes are strained onto the film, by amounts and in cells that can differ between members. An alloy is one ordered arrangement. A stack with an electrode of pure Fe, Co or Ni has collinear spin, and any other has no spin, even if it's magnetic. A barrier is the distance from the Fermi level to the film's band edge, extrapolated to its outermost cations along the straight line of the electrostatic potential at its middle's atoms, whose slope is the field. In a polar (001) fluorite that line is fitted with a tail from each face, which falls to 31% a plane, so its field is the one that the middle would have without the faces' distortions. A cubic electrode on a perovskite starts from one registry in both polarities, and otherwise each polarity has its own lowest interfaces. A change in their bonding can outweigh the imperfect screening, and reverse the sign. The barriers' changes on switching also miss our mark. Eight are a mean of 0.7 eV (130%) from measured ones, which is worse than guessing no change. SrRuO₃'s screening length on BaTiO₃ is 2.1 and 3.4 times two measured ones. An electrode twice as thick moved two stacks' changes by 0.05 eV (14 and 10%). Faces of nearly the same energy can have very different barriers, and the search can miss a lower one. Between HfO₂, Hf₀.₅Zr₀.₅O₂ and ZrO₂ on one electrode, beyond the usual shift between those films, 30% of the barriers differed by over 0.25 eV (14% of their mean), and the worst by 2.5 eV, which can reverse the change on switching. So such a difference may come from the face that was found, and not from the film or electrode."], "members": [{"member": "HfO₂", "note": "Its cell has 79 Å², with an electrode strained by up to 2%. It has doubts on the k-mesh.", "r²SCAN+rVV10": 0.42, "PBEsol": 0.34, "LDA": 0.34, "RPBE": 0.36, "TASK": 0.52}, {"member": "Hf₀.₅Zr₀.₅O₂", "note": "Its cell has 79 Å², with an electrode strained by up to 3%. The film is reconstructed at the face that the polarisation points towards, which can move a barrier by several tenths of an eV.", "r²SCAN+rVV10": 0.34, "PBEsol": 0.24, "LDA": 0.25, "RPBE": 0.27, "TASK": 0.42}, {"member": "ZrO₂", "note": "Its cell has 80 Å², with an electrode strained by up to 3%. The film is reconstructed at the face that the polarisation points towards, which can move a barrier by several tenths of an eV. It has doubts on the k-mesh.", "r²SCAN+rVV10": 0.28, "PBEsol": 0.19, "LDA": 0.19, "RPBE": 0.2, "TASK": 0.37}], "agreement": {"margin": 0.05, "all methods": {"on_each_member's_sign": {"agree": 3, "disagree": 0}, "on_each_pair's_order": {"agree": 2, "disagree": 0, "too_close_to_tell": 1}}, "PBEsol against r²SCAN+rVV10": {"on_each_member's_sign": {"agree": 3, "disagree": 0}, "on_each_pair's_order": {"agree": 2, "disagree": 0, "too_close_to_tell": 1}, "mean_difference": -0.09, "mean_absolute_difference_as_percent_of_the_mean_size": 26.0, "mean_absolute_difference_in_changes_between_members_as_percent_of_their_mean_size": 14.3}, "LDA against r²SCAN+rVV10": {"on_each_member's_sign": {"agree": 3, "disagree": 0}, "on_each_pair's_order": {"agree": 3, "disagree": 0}, "mean_difference": -0.0867, "mean_absolute_difference_as_percent_of_the_mean_size": 25.0, "mean_absolute_difference_in_changes_between_members_as_percent_of_their_mean_size": 7.1}, "RPBE against r²SCAN+rVV10": {"on_each_member's_sign": {"agree": 3, "disagree": 0}, "on_each_pair's_order": {"agree": 3, "disagree": 0}, "mean_difference": -0.07, "mean_absolute_difference_as_percent_of_the_mean_size": 20.2, "mean_absolute_difference_in_changes_between_members_as_percent_of_their_mean_size": 14.3}, "TASK against r²SCAN+rVV10": {"on_each_member's_sign": {"agree": 3, "disagree": 0}, "on_each_pair's_order": {"agree": 2, "disagree": 0, "too_close_to_tell": 1}, "mean_difference": 0.09, "mean_absolute_difference_as_percent_of_the_mean_size": 26.0, "mean_absolute_difference_in_changes_between_members_as_percent_of_their_mean_size": 14.3}}}, {"quantity": "the top electrode's effective screening length, in Å", "methods_and_checks": ["Each is a shorted, periodic stack at 0 K, relaxed in r²SCAN+rVV10 in VASP from one domain, with interfaces that the learned potential PET-MAD proposed. The other methods are single points on that structure. The electrodes are strained onto the film, by amounts and in cells that can differ between members. An alloy is one ordered arrangement. A stack with an electrode of pure Fe, Co or Ni has collinear spin, and any other has no spin, even if it's magnetic. A barrier is the distance from the Fermi level to the film's band edge, extrapolated to its outermost cations along the straight line of the electrostatic potential at its middle's atoms, whose slope is the field. In a polar (001) fluorite that line is fitted with a tail from each face, which falls to 31% a plane, so its field is the one that the middle would have without the faces' distortions. The effective screening length is ε₀ times the barrier's change on switching, over the displacement field's. A cubic electrode on a perovskite starts from one registry in both polarities, and otherwise each polarity has its own lowest interfaces. A change in their bonding can outweigh the imperfect screening, and reverse the sign. The barriers' changes on switching also miss our mark. Eight are a mean of 0.7 eV (130%) from measured ones, which is worse than guessing no change. SrRuO₃'s screening length on BaTiO₃ is 2.1 and 3.4 times two measured ones. An electrode twice as thick moved two stacks' changes by 0.05 eV (14 and 10%). Faces of nearly the same energy can have very different barriers, and the search can miss a lower one. Between HfO₂, Hf₀.₅Zr₀.₅O₂ and ZrO₂ on one electrode, beyond the usual shift between those films, 30% of the barriers differed by over 0.25 eV (14% of their mean), and the worst by 2.5 eV, which can reverse the change on switching. So such a difference may come from the face that was found, and not from the film or electrode."], "members": [{"member": "HfO₂", "note": "Its cell has 79 Å², with an electrode strained by up to 2%. It has doubts on the k-mesh.", "r²SCAN+rVV10": 0.034}, {"member": "Hf₀.₅Zr₀.₅O₂", "note": "Its cell has 79 Å², with an electrode strained by up to 3%. The film is reconstructed at the face that the polarisation points towards, which can move a barrier by several tenths of an eV.", "r²SCAN+rVV10": 0.029}, {"member": "ZrO₂", "note": "Its cell has 80 Å², with an electrode strained by up to 3%. The film is reconstructed at the face that the polarisation points towards, which can move a barrier by several tenths of an eV. It has doubts on the k-mesh.", "r²SCAN+rVV10": 0.024}]}, {"quantity": "the built-in voltage, as the top's electron barrier less the bottom's at no displacement field, in V", "methods_and_checks": ["Each is a shorted, periodic stack at 0 K, relaxed in r²SCAN+rVV10 in VASP from one domain, with interfaces that the learned potential PET-MAD proposed. The other methods are single points on that structure. The electrodes are strained onto the film, by amounts and in cells that can differ between members. An alloy is one ordered arrangement. A stack with an electrode of pure Fe, Co or Ni has collinear spin, and any other has no spin, even if it's magnetic. A barrier is the distance from the Fermi level to the film's band edge, extrapolated to its outermost cations along the straight line of the electrostatic potential at its middle's atoms, whose slope is the field. In a polar (001) fluorite that line is fitted with a tail from each face, which falls to 31% a plane, so its field is the one that the middle would have without the faces' distortions. The four built-in voltages that we checked against measurements were a mean of 1.3 V (about 190%) off, and two had the wrong sign. Faces of nearly the same energy can have very different barriers, and the search can miss a lower one. Between HfO₂, Hf₀.₅Zr₀.₅O₂ and ZrO₂ on one electrode, beyond the usual shift between those films, 30% of the barriers differed by over 0.25 eV (14% of their mean), and the worst by 2.5 eV, which can reverse the change on switching. So such a difference may come from the face that was found, and not from the film or electrode."], "members": [{"member": "HfO₂", "note": "Its cell has 79 Å², with an electrode strained by up to 2%. It has doubts on the k-mesh.", "r²SCAN+rVV10": 0.03, "PBEsol": -0.01, "LDA": 0.0, "RPBE": 0.01, "TASK": 0.08}, {"member": "Hf₀.₅Zr₀.₅O₂", "note": "Its cell has 79 Å², with an electrode strained by up to 3%. The film is reconstructed at the face that the polarisation points towards, which can move a barrier by several tenths of an eV.", "r²SCAN+rVV10": 0.22, "PBEsol": 0.18, "LDA": 0.19, "RPBE": 0.19, "TASK": 0.29}, {"member": "ZrO₂", "note": "Its cell has 80 Å², with an electrode strained by up to 3%. The film is reconstructed at the face that the polarisation points towards, which can move a barrier by several tenths of an eV. It has doubts on the k-mesh.", "r²SCAN+rVV10": 0.17, "PBEsol": 0.14, "LDA": 0.14, "RPBE": 0.14, "TASK": 0.23}], "agreement": {"margin": 0.05, "all methods": {"on_each_member's_sign": {"agree": 2, "disagree": 0, "too_close_to_tell": 1}, "on_each_pair's_order": {"agree": 2, "disagree": 0, "too_close_to_tell": 1}}, "PBEsol against r²SCAN+rVV10": {"on_each_member's_sign": {"agree": 2, "disagree": 0, "too_close_to_tell": 1}, "on_each_pair's_order": {"agree": 2, "disagree": 0, "too_close_to_tell": 1}, "mean_difference": -0.0367, "mean_absolute_difference_as_percent_of_the_mean_size": 26.2, "mean_absolute_difference_in_changes_between_members_as_percent_of_their_mean_size": 5.3}, "LDA against r²SCAN+rVV10": {"on_each_member's_sign": {"agree": 2, "disagree": 0, "too_close_to_tell": 1}, "on_each_pair's_order": {"agree": 2, "disagree": 0, "too_close_to_tell": 1}, "mean_difference": -0.03, "mean_absolute_difference_as_percent_of_the_mean_size": 21.4, "mean_absolute_difference_in_changes_between_members_as_percent_of_their_mean_size": 0.0}, "RPBE against r²SCAN+rVV10": {"on_each_member's_sign": {"agree": 2, "disagree": 0, "too_close_to_tell": 1}, "on_each_pair's_order": {"agree": 2, "disagree": 0, "too_close_to_tell": 1}, "mean_difference": -0.0267, "mean_absolute_difference_as_percent_of_the_mean_size": 19.0, "mean_absolute_difference_in_changes_between_members_as_percent_of_their_mean_size": 5.3}, "TASK against r²SCAN+rVV10": {"on_each_member's_sign": {"agree": 2, "disagree": 0, "too_close_to_tell": 1}, "on_each_pair's_order": {"agree": 2, "disagree": 0, "too_close_to_tell": 1}, "mean_difference": 0.06, "mean_absolute_difference_as_percent_of_the_mean_size": 42.9, "mean_absolute_difference_in_changes_between_members_as_percent_of_their_mean_size": 10.5}}}, {"quantity": "the energy polarised upwards less downwards, in J/m²", "methods_and_checks": ["Each is a shorted, periodic stack at 0 K, relaxed in r²SCAN+rVV10 in VASP from one domain, with interfaces that the learned potential PET-MAD proposed. The other methods are single points on that structure. The electrodes are strained onto the film, by amounts and in cells that can differ between members. An alloy is one ordered arrangement. A stack with an electrode of pure Fe, Co or Ni has collinear spin, and any other has no spin, even if it's magnetic. These energies have no measured values to be checked against. Faces of nearly the same energy can have very different barriers, and the search can miss a lower one. Between HfO₂, Hf₀.₅Zr₀.₅O₂ and ZrO₂ on one electrode, beyond the usual shift between those films, 30% of the barriers differed by over 0.25 eV (14% of their mean), and the worst by 2.5 eV, which can reverse the change on switching. So such a difference may come from the face that was found, and not from the film or electrode."], "members": [{"member": "HfO₂", "note": "Its cell has 79 Å², with an electrode strained by up to 2%. It has doubts on the k-mesh.", "r²SCAN+rVV10": -0.34, "PBEsol": -0.3, "LDA": -0.35, "RPBE": -0.2}, {"member": "Hf₀.₅Zr₀.₅O₂", "note": "Its cell has 79 Å², with an electrode strained by up to 3%. The film is reconstructed at the face that the polarisation points towards, which can move a barrier by several tenths of an eV.", "r²SCAN+rVV10": -0.36, "PBEsol": -0.31, "LDA": -0.35, "RPBE": -0.23}, {"member": "ZrO₂", "note": "Its cell has 80 Å², with an electrode strained by up to 3%. The film is reconstructed at the face that the polarisation points towards, which can move a barrier by several tenths of an eV. It has doubts on the k-mesh.", "r²SCAN+rVV10": -0.34, "PBEsol": -0.3, "LDA": -0.34, "RPBE": -0.22}], "agreement": {"margin": 0.03, "all methods": {"on_each_member's_sign": {"agree": 3, "disagree": 0}, "on_each_pair's_order": {"agree": 0, "disagree": 0, "too_close_to_tell": 3}}, "PBEsol against r²SCAN+rVV10": {"on_each_member's_sign": {"agree": 3, "disagree": 0}, "on_each_pair's_order": {"agree": 0, "disagree": 0, "too_close_to_tell": 3}, "mean_difference": 0.0433, "mean_absolute_difference_as_percent_of_the_mean_size": 12.5, "mean_absolute_difference_in_changes_between_members_as_percent_of_their_mean_size": null}, "LDA against r²SCAN+rVV10": {"on_each_member's_sign": {"agree": 3, "disagree": 0}, "on_each_pair's_order": {"agree": 0, "disagree": 0, "too_close_to_tell": 3}, "mean_difference": 0.0, "mean_absolute_difference_as_percent_of_the_mean_size": 1.9, "mean_absolute_difference_in_changes_between_members_as_percent_of_their_mean_size": null}, "RPBE against r²SCAN+rVV10": {"on_each_member's_sign": {"agree": 3, "disagree": 0}, "on_each_pair's_order": {"agree": 0, "disagree": 0, "too_close_to_tell": 3}, "mean_difference": 0.13, "mean_absolute_difference_as_percent_of_the_mean_size": 37.5, "mean_absolute_difference_in_changes_between_members_as_percent_of_their_mean_size": null}}}, {"quantity": "the energy of the change, with the film polarised upwards, in eV for each atom or OH added, removed or replaced, against the gases' molecules", "methods_and_checks": ["Each is a shorted, periodic stack at 0 K, relaxed in r²SCAN+rVV10 in VASP from one domain, with interfaces that the learned potential PET-MAD proposed. The other methods are single points on that structure. The electrodes are strained onto the film, by amounts and in cells that can differ between members. An alloy is one ordered arrangement. A stack with an electrode of pure Fe, Co or Ni has collinear spin, and any other has no spin, even if it's magnetic. These energies have no measured values to be checked against. Faces of nearly the same energy can have very different barriers, and the search can miss a lower one. Between HfO₂, Hf₀.₅Zr₀.₅O₂ and ZrO₂ on one electrode, beyond the usual shift between those films, 30% of the barriers differed by over 0.25 eV (14% of their mean), and the worst by 2.5 eV, which can reverse the change on switching. So such a difference may come from the face that was found, and not from the film or electrode."], "members": [{"member": "HfO₂", "note": "Its cell has 79 Å², with an electrode strained by up to 2%. It has doubts on the k-mesh.", "r²SCAN+rVV10": -4.34, "PBEsol": -4.02, "LDA": -4.53, "RPBE": -3.36}, {"member": "Hf₀.₅Zr₀.₅O₂", "note": "Its cell has 79 Å², with an electrode strained by up to 3%. The film is reconstructed at the face that the polarisation points towards, which can move a barrier by several tenths of an eV.", "r²SCAN+rVV10": -4.34, "PBEsol": -4.02, "LDA": -4.52, "RPBE": -3.38}, {"member": "ZrO₂", "note": "Its cell has 80 Å², with an electrode strained by up to 3%. The film is reconstructed at the face that the polarisation points towards, which can move a barrier by several tenths of an eV. It has doubts on the k-mesh.", "r²SCAN+rVV10": -4.3, "PBEsol": -3.99, "LDA": -4.49, "RPBE": -3.38}], "agreement": {"margin": 0.05, "all methods": {"on_each_member's_sign": {"agree": 3, "disagree": 0}, "on_each_pair's_order": {"agree": 0, "disagree": 0, "too_close_to_tell": 3}}, "PBEsol against r²SCAN+rVV10": {"on_each_member's_sign": {"agree": 3, "disagree": 0}, "on_each_pair's_order": {"agree": 0, "disagree": 0, "too_close_to_tell": 3}, "mean_difference": 0.317, "mean_absolute_difference_as_percent_of_the_mean_size": 7.3, "mean_absolute_difference_in_changes_between_members_as_percent_of_their_mean_size": null}, "LDA against r²SCAN+rVV10": {"on_each_member's_sign": {"agree": 3, "disagree": 0}, "on_each_pair's_order": {"agree": 0, "disagree": 0, "too_close_to_tell": 3}, "mean_difference": -0.187, "mean_absolute_difference_as_percent_of_the_mean_size": 4.3, "mean_absolute_difference_in_changes_between_members_as_percent_of_their_mean_size": null}, "RPBE against r²SCAN+rVV10": {"on_each_member's_sign": {"agree": 3, "disagree": 0}, "on_each_pair's_order": {"agree": 0, "disagree": 0, "too_close_to_tell": 3}, "mean_difference": 0.953, "mean_absolute_difference_as_percent_of_the_mean_size": 22.0, "mean_absolute_difference_in_changes_between_members_as_percent_of_their_mean_size": null}}}, {"quantity": "the energy of the change, with the film polarised downwards, in eV for each atom or OH added, removed or replaced, against the gases' molecules", "methods_and_checks": ["Each is a shorted, periodic stack at 0 K, relaxed in r²SCAN+rVV10 in VASP from one domain, with interfaces that the learned potential PET-MAD proposed. The other methods are single points on that structure. The electrodes are strained onto the film, by amounts and in cells that can differ between members. An alloy is one ordered arrangement. A stack with an electrode of pure Fe, Co or Ni has collinear spin, and any other has no spin, even if it's magnetic. These energies have no measured values to be checked against. Faces of nearly the same energy can have very different barriers, and the search can miss a lower one. Between HfO₂, Hf₀.₅Zr₀.₅O₂ and ZrO₂ on one electrode, beyond the usual shift between those films, 30% of the barriers differed by over 0.25 eV (14% of their mean), and the worst by 2.5 eV, which can reverse the change on switching. So such a difference may come from the face that was found, and not from the film or electrode."], "members": [{"member": "HfO₂", "note": "Its cell has 79 Å², with an electrode strained by up to 2%. It has doubts on the k-mesh.", "r²SCAN+rVV10": -4.06, "PBEsol": -3.77, "LDA": -4.25, "RPBE": -3.2}, {"member": "Hf₀.₅Zr₀.₅O₂", "note": "Its cell has 79 Å², with an electrode strained by up to 3%. The film is reconstructed at the face that the polarisation points towards, which can move a barrier by several tenths of an eV.", "r²SCAN+rVV10": -4.04, "PBEsol": -3.76, "LDA": -4.23, "RPBE": -3.2}, {"member": "ZrO₂", "note": "Its cell has 80 Å², with an electrode strained by up to 3%. The film is reconstructed at the face that the polarisation points towards, which can move a barrier by several tenths of an eV. It has doubts on the k-mesh.", "r²SCAN+rVV10": -4.02, "PBEsol": -3.75, "LDA": -4.21, "RPBE": -3.19}], "agreement": {"margin": 0.05, "all methods": {"on_each_member's_sign": {"agree": 3, "disagree": 0}, "on_each_pair's_order": {"agree": 0, "disagree": 0, "too_close_to_tell": 3}}, "PBEsol against r²SCAN+rVV10": {"on_each_member's_sign": {"agree": 3, "disagree": 0}, "on_each_pair's_order": {"agree": 0, "disagree": 0, "too_close_to_tell": 3}, "mean_difference": 0.28, "mean_absolute_difference_as_percent_of_the_mean_size": 6.9, "mean_absolute_difference_in_changes_between_members_as_percent_of_their_mean_size": null}, "LDA against r²SCAN+rVV10": {"on_each_member's_sign": {"agree": 3, "disagree": 0}, "on_each_pair's_order": {"agree": 0, "disagree": 0, "too_close_to_tell": 3}, "mean_difference": -0.19, "mean_absolute_difference_as_percent_of_the_mean_size": 4.7, "mean_absolute_difference_in_changes_between_members_as_percent_of_their_mean_size": null}, "RPBE against r²SCAN+rVV10": {"on_each_member's_sign": {"agree": 3, "disagree": 0}, "on_each_pair's_order": {"agree": 0, "disagree": 0, "too_close_to_tell": 3}, "mean_difference": 0.843, "mean_absolute_difference_as_percent_of_the_mean_size": 20.9, "mean_absolute_difference_in_changes_between_members_as_percent_of_their_mean_size": null}}}]}